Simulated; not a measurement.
{"formula": "ZrNi5Si2", "space_group": "Immm", "property": "optical response and colour of a metal", "method": {"name": "r²SCAN", "program": "dft", "known_error": "In our tests on 21 metals, its reflectance near 633 nm missed the measured one by 4 percentage points in the median, but by 19 to 28 in copper, TiN and AuAl₂, and in an earlier test by 38 in VN."}, "notes": ["The spectrum is that of independent particles, without local fields or spin–orbit coupling. The free electrons' damping isn't calculated, but taken as 0.1 eV. The transitions between bands are smeared by 0.1 eV, and their lifetimes, which would smooth peaks and dips, are left out.", "A reflectance is a flat surface's at normal incidence, and the colour is that of its mirror reflection in daylight. They and ε are means over polarisations. The film is free-standing and has that mean ε, and the sunlight is AM1.5G. The sphere is far smaller than the wavelength, and a value for a range is a mean over photon energy.", "The lowest plasmon is taken as the first energy at which ε₁ rises through zero with an ε₂ under 2, or under 5 if that zero is sharp. The strongest peak of energy loss can lie far higher. Over 8 eV ε₁ often grazes zero, so the plasmon can be many eV wide, and another zero could have counted. Its energy hasn't been tested against measurement."], "values": {"unscreened_plasma_energy_of_free_electrons_eV": 3.07, "least_unscreened_plasma_energy_over_polarisations_eV": 2.65, "polarisation_of_plasmon_and_onset": "along a", "lowest_plasmon_eV": 18.45, "interband_onset_eV": null, "reflectance_percent": {"450 nm": 46, "550 nm": 59, "633 nm": 61, "650 nm": 61}, "permittivity_at_633_nm": {"ε1": -5.6, "ε2": 23}, "interband_ε2": {"0.5 eV": 82, "0.75 eV": 55, "1 eV": 36, "1.25 eV": 33, "1.5 eV": 28, "2 eV": 22, "3 eV": 11, "5 eV": 8.5}, "plasmonic_quality_−ε1/ε2_at_633_nm": 0.25, "colour_CIELAB": {"L*": 80, "a*": 1, "b*": 11, "C*": 11}, "sunlight_absorbed_by_an_opaque_piece_percent": 40, "daylight_through_a_10_nm_film_percent": 27, "width_of_hyperbolic_range_eV": 0.0, "absorption_of_a_small_sphere_in_water_um2_per_um3": {"400 to 700 nm": 18, "700 to 1350 nm": 4.7}, "mean_interband_ε2_from_800_to_2500_nm": 43}, "structure": {"cell": {"a": 3.464, "b": 6.51, "c": 8.832}, "sites": [["Zr", "2a", 0, 0, 0], ["Ni", "2d", 0.5, 0, 0.5], ["Ni", "8l", 0, 0.1909, 0.3548], ["Si", "4j", 0.5, 0, 0.2494]], "relaxed_in": "r²SCAN", "starting_structure": "a calculated one from the Alexandria database"}, "ground_state": {"method": "r²SCAN", "program": "dft", "energy_above_hull_meV_per_atom": 104, "magnetic_order": "none"}, "notes_on_the_results": {"notes": ["The free electrons' plasma energy is 3.07 eV (3.4 along a, 2.7 along b and 3.1 along c). The plasmon is given for light polarised along a, where the crystal conducts best. That polarisation's ε₁ first rises through zero at 1.11 eV, but with an ε₂ of 32 that is too damped to count as a plasmon. The lowest zero that is sharp, or has little loss, is the plasmon at 18.45 eV.", "For light polarised along a, the ε₂ of the transitions between bands is already over 1 at 0.3 eV, the lowest energy that is looked at, so no onset is given. A clear window, in which it stays under 1 just above the plasmon, is looked for only where the plasmon lies under 5 eV.", "At 633 nm, depending on the polarisation, it reflects 62% along a, 64% along b and 56% along c, a contrast of 7 points by the unrounded values.", "The absorption of a small sphere of it in water has no strong, clear peak between 0.5 and 5 eV, but rises to 53 μm² per μm³ by 5 eV. The sphere's plasmon needs ε₁ near −3.5 and a small ε₂.", "From 2.46 eV to 4.02 eV, ε₁ is negative for one polarisation and positive for another, and that is the widest of several such stretches. But to count as hyperbolic it has to be larger in size than ε₂ in both, and no such range is 0.05 eV wide. Within that stretch it comes nearest at 3.22 eV, where ε is −0.18 + 9.1i along a, −2.8 + 11i along b and 3.3 + 13i along c."]}, "run_times": {"this_property": ["r²SCAN single point with independent-particle optics (8 atoms, 640 k-points, 160-point k-mesh for the optics, 119 bands, k·p interpolation between the k-points): 2.6 min on 4 vCPUs (Intel Xeon)."]}}